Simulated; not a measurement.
{"formula": "Tl9CmTe6", "space_group": "I4/m", "property": "relaxed structure and formation energy", "method": {"name": "r²SCAN+rVV10", "program": "dft", "known_error": "On compounds of Pa to Cm in our tests, with or without rVV10, it missed over 50 measured formation enthalpies by 0.07 to 0.08 eV per atom and 147 volumes by 2.2% on average."}, "notes": ["DFT took every step of the relaxation. No distortion of lower symmetry was looked for, except any that an order of spins or orbitals brings, so the crystal may be unstable against one.", "The values with spin–orbit coupling rest on a further run, with no atom moved and the spins started along c. All the others leave it out. With Pa to Cm we haven't tested the coupling's effect on the formation energy against measurement, and it can differ much between functionals and between programs.", "The hull is built from a list of measured and predicted phases of these elements, in the same method. Most of those were relaxed by a learned potential and then loosely by DFT, which in a few left the potential's cell as it was.", "In our tests the cohesive energies of Th to Cm missed by up to 1 eV per atom.", "Without spin–orbit coupling, which lowers free atoms of Tl, Pb, Bi and Po, the cohesive energy is too high.", "The density takes Cm's mass number as 247.", "A label such as Tl1 counts that element's sites, in the structure's order.", "Our list of phases has no other structure of this formula, so none was compared.", "Nearly all the compounds of Cm from which the hull is built are copies of like elements' compounds, so a missing competing phase is likelier than usual.", "Curium has no stable isotope, so this crystal is radioactive.", "Its gap is called direct or indirect in the zone of the magnetic cell, which is twice as large as the crystal's primitive cell and folds its bands.", "Its band edges weren't searched for again with spin–orbit coupling, so its gap with that may be too wide. Its two gaps alone don't show whether spin–orbit coupling has inverted the bands.", "Without spin–orbit coupling, a narrow gap in r²SCAN+rVV10 of a compound of Sb, Te, Hg or Tl can be too wide as well as too narrow.", "With spin–orbit coupling a gap in r²SCAN+rVV10 is usually too narrow, unless the bands are inverted, so it needn't be nearer the real one than the gap without.", "r²SCAN+rVV10 can choose the wrong magnetic order, or give one to a crystal that really has none."], "caution": "Some of these results are doubtful; see the notes after them.", "structure": {"cell": {"a": 8.894, "c": 13.178}, "sites": [["Tl", "2a", 0, 0, 0], ["Tl", "16i", 0.1385, 0.3448, 0.1601], ["Cm", "2b", 0, 0, 0.5], ["Te", "4e", 0, 0, 0.2626], ["Te", "8h", 0.1748, 0.6508, 0]], "relaxed_in": "r²SCAN+rVV10", "before_relaxation": {"source": "a guess, made by putting other elements into another crystal's structure, with its cell estimated from like compounds, by learned potentials and a fit to DFT's volumes", "space_group": "I4/m", "cell": {"a": 9.018, "c": 13.482}, "sites": [["Tl", "2a", 0, 0, 0], ["Tl", "16i", 0.1401, 0.3447, 0.1583], ["Cm", "2b", 0, 0, 0.5], ["Te", "4e", 0, 0, 0.2641], ["Te", "8h", 0.1775, 0.6501, 0]]}}, "values": {"formation_energy_eV_per_atom": -0.555, "energy_above_hull_meV_per_atom": 0, "cohesive_energy_eV_per_atom": 3.08, "band_gap_eV": 0.66, "gap_is_direct": false, "least_direct_gap_eV": 0.7, "density_g_per_cm3": 9.09, "volume_Å3_per_atom": 32.58, "magnetic_order": "antiferromagnetic", "kind_of_order_is_decided_in_this_method": false, "net_moment_μB_per_formula_unit": 0.0, "formation_energy_with_spin_orbit_eV_per_atom": -0.492, "band_gap_with_spin_orbit_eV": 0.45, "dimensions_of_bonding": 3, "is_polar": false, "nearest_neighbours_Å": {"Cm–Te": 3.13, "Tl–Te": 3.2}, "neighbours": {"Tl1": "6 Te (2 at 3.46 and 4 at 3.47 Å) [TlTe₆ octahedron]", "Tl2": "5 Te at 3.20 to 3.64 Å and 4 Tl (1 at 3.52, 2 at 3.53 and 1 at 3.70 Å)", "Cm": "6 Te (2 at 3.13 and 4 at 3.19 Å) [CmTe₆ octahedron]", "Te1": "1 Cm at 3.13 Å and 9 Tl (1 at 3.46, 4 at 3.57 and 4 at 3.64 Å)", "Te2": "1 Cm at 3.19 Å and 7 Tl at 3.20 to 3.50 Å"}, "lowest_mixture_of_other_formulas": [{"formula": "Tl2Te", "space_group": "C2/c", "share_of_atoms": 0.75, "formation_energy_eV_per_atom": -0.342, "structure_is_from": "the Materials Project"}, {"formula": "TlCmTe2", "space_group": "R-3m", "share_of_atoms": 0.25, "formation_energy_eV_per_atom": -1.154, "structure_is_by_analogy": true}], "energy_above_that_mixture_meV_per_atom": -9}, "notes_on_the_results": {"notes": ["Through its 6 Te, Tl1 shares faces with 8 Tl, and corners with 16 Tl (Tl–Te–Tl 106 to 131°) and 6 Cm. Through its 5 Te, Tl2 shares faces with 2 Tl and 1 Cm, edges with 7 Tl, and corners with 14 Tl (Tl–Te–Tl 59 to 155°) and 2 Cm. Through its 6 Te, Cm shares faces with 8 Tl, and corners with 22 Tl.", "The formation energy is relative to hcp Tl, antiferromagnetic distorted double hcp Cm and trigonal Te.", "The relaxed crystal is itself among the listed phases, one built by analogy with a form of Tl₉SmTe₆.", "The magnetic order is undecided, since the lowest states are too close to rank with confidence. The spins lie 8.9 Å or more apart and hardly couple, so they would be paramagnetic at all but the lowest temperatures."]}, "run_times": {"relaxation_and_ground_state": ["r²SCAN+rVV10 single point (16 atoms, 16 k-points, spin-polarised): 2.9 min on 4 vCPUs (Intel Xeon).", "r²SCAN+rVV10 single point, 5 runs (spin-polarised): from 38 s (16 atoms, 4×4×4 k-mesh, light settings) to 97 s (32 atoms, 32 k-points, light settings) on 16 vCPUs (Intel Xeon), summing to 6.0 min.", "r²SCAN+rVV10 relaxation, 4 runs (spin-polarised): from 80 s (16 atoms, 72 k-points, 2 steps) to 4.6 min (16 atoms, 4×4×4 k-mesh, 9 steps) on 16 vCPUs (Intel Xeon), summing to 11 min.", "r²SCAN+rVV10 single point with band energies, 4 runs (32 atoms, spin-polarised): from 2.0 min (18 k-points, bands at 10 k-points) to 3.4 min (36 k-points, bands at 36 k-points) on 16 vCPUs (Intel Xeon), summing to 11 min.", "r²SCAN+rVV10+SOC single point with band energies (32 atoms, 18 k-points, bands at 10 k-points): 26 min on 16 vCPUs (Intel Xeon).", "Together these used 15 vCPU-hours."]}}